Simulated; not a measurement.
{"formula": "Na3VO4·3H2O", "space_group": "R3", "property": "point defect", "of": {"defect": "Mg on Na's site"}, "method": {"name": "r²SCAN supercell at one k-point, searched from several starting structures in PBEsol, corrected for its size, and set against HSE06's band edges", "program": "VASP 6.6.1, with our DFT code for the band edges and the permittivity, and pydefect 0.10.1 for the correction"}, "notes": ["Charges from +1 to −1 were calculated, in a supercell of 102 atoms whose images lie 10.1 Å apart. There, at one mean-value k-point, away from Γ, VASP relaxed ten defect structures with PBEsol, and then, with r²SCAN, the best at each charge that the defect held. A relaxation stops, often at its first step in the second functional, once it is predicted to gain under 4 meV more in the first or 8 meV in the second, and that gain is counted. One that runs out of steps may have up to 50 meV left. The size correction (after Kumagai and Oba) uses a static permittivity of 6.6 to 6.9 by axis.", "Only the nearest neighbours are listed, so longer bonds may be left out.", "The remaining notes are on the crystal's structure and ground state.", "In a chromate or an alkali metal's vanadate, the gap in r²SCAN can be too wide, as four were by 15 to 23% in our tests."], "caution": "Some of these results are doubtful; see the notes after them.", "values": {"stable_charges": null, "transition_levels": null, "formation_energy_with_fermi_level_at_valence_band_top_eV": null, "formation_energy_with_fermi_level_in_mid_gap_eV": null}, "structure": {"cell": {"a": 8.438, "c": 7.711}, "sites": [["Na", "9b", 0.0188, 0.2317, 0], ["V", "3a", 0, 0, 0.5888], ["O", "3a", 0, 0, 0.8089], ["O", "9b", 0.0831, 0.2171, 0.5048], ["O", "9b", 0.1243, 0.6891, 0.8624], ["H", "9b", 0.0145, 0.6748, 0.1863], ["H", "9b", 0.0371, 0.8336, 0.3049]], "relaxed_in": "r²SCAN", "starting_structure": "a calculated one from the Materials Project"}, "ground_state": {"method": "r²SCAN", "program": "our DFT code", "energy_above_hull_meV_per_atom": 0, "magnetic_order": "none"}, "notes_on_the_results": {"notes": ["The band edges are HSE06's, by our DFT code, 5.7 eV apart. Aligned by the mean electrostatic potential, HSE06's valence-band top lies 0.72 eV below r²SCAN's, and its conduction-band bottom 0.59 eV above r²SCAN's, whose gap is 4.40 eV with the supercell's settings. Unless it is said below, a deep level stays put while those edges move, so its depth changes by that edge's shift.", "The defect's levels aren't settled, since at a charge of 0 and −1 a run didn't finish or didn't settle.", "The study goes on without counting those runs of the defect, so none of the numbers below is settled. That leaves no calculated state at a charge of −1, though one there may be stable. It may lie far lower, so any formation energy below may be far too high, and any charge beyond those that were calculated is a guess. As the Fermi level rises through the gap, the defect's charge goes from +1 to 0. (+1/0) lies 3.90 eV above the valence-band top and 1.81 eV below the conduction-band bottom: its electron traps itself on a single V (one with 4 O neighbours). That comes from the closed shell's own orbital, counted from the band edge, which avoids the self-interaction that spreads such a carrier. This level moves with that edge, so HSE06's shift is no part of its depth.", "At a charge of +1, it has 6 O at 2.03 to 2.35 Å and 4 H at 2.57 to 2.64 Å, where Na had 6 O at 2.29 to 2.60 Å and 4 H at 2.69 to 2.73 Å. At a charge of 0 the defect has the trapped electron. 79% of its orbital is on one V. The V's 4 bonds to O, of 1.72 to 1.75 Å, lengthen by between 0.05 and 0.09 Å.", "Formation energy, not settled: 0.71 eV with the Fermi level in mid-gap (−2.14 eV at the valence-band top and 1.76 eV at the conduction-band bottom), under the conditions of growth that favour the defect most, with chemical potentials, counted from the elements at 0 K, of −4.49 eV for Mg and −2.40 eV for Na, in equilibrium with H₂ gas at 1000 K and 1 bar, solid Mg(OH)₂ from the Materials Project, solid Mg₂VO₄(OH)·3H₂O (structure by analogy) and solid NaMg₄V₃O₁₂ from the Materials Project. Where the energy is below zero, the defect would form until it had moved the Fermi level.", "At a charge of 0 the defect can capture a hole from the valence-band top, which frees 3.90 eV. Its luminescence isn't settled, since its levels aren't, so these numbers are only for information. The atoms then move, by 2.0 amu^½ Å in mass-weighted distance, and give 1.19 eV to phonons, so the emission peaks at 2.70 eV. Of that relaxation, 0.41 eV is the correction for the cell's size, mostly for the ions' polarisation beyond it. The motion and its forces are only those within the cell. By the forces that set off that motion, the phonons' mean energy is 137 meV, and so the Huang–Rhys factor is 8.7. That makes the band 0.95 eV wide at half its height in the cold, and 0.96 eV at 300 K. The two states' parabolas cross 1.5 eV up, which is the classical barrier to capture without light. Any error in HSE06's gap passes into these energies.", "At a charge of 0 and −1 at least one starting structure didn't settle, or rearranged the whole cell, and is left out."], "on_the_method": {"known_error": "Twenty donors' levels were 0.15 eV from measured ones on average, but the seven deeper than 0.1 eV were 0.4 off and the worst 1.4; formation energies were 0.5 eV off for Schottky and Frenkel pairs, nearly all in halides, and a like calculation of neutral oxygen vacancies was 0.8 eV off."}}, "run_times": {"this_property": ["Our DFT code, r²SCAN single point (17 atoms, 4×4×4 k-mesh): 8 s on 4 vCPUs (Intel Xeon).", "Our DFT code, HSE06 single point with band energies (17 atoms, 54 k-points, bands at 3 k-points): 36 s on 16 vCPUs (Intel Xeon).", "Our DFT code, r²SCAN single point with band energies (17 atoms, 128 k-points, bands at 4 k-points): 10 s on 4 vCPUs (Intel Xeon).", "Our DFT code, r²SCAN DFPT Γ-point phonons, permittivity and Born charges with their ground state (17 atoms, 4×4×4 k-mesh, further k-points of its own for the field's response): 22 s on 16 vCPUs (AMD EPYC).", "pydefect, finite-size charge corrections, 11 runs: 2 to 5 s each on 4 vCPUs, summing to 34 s.", "Its runs, timed or not, include those on the perfect crystal, and any on an element, but not those behind its hull of competing phases."]}}